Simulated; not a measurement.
{"formula": "Al2GeO5", "space_group": "P-1", "property": "point defect", "of": {"defect": "O vacancy", "site": ["O", "2i", 0.2519, 0.5117, 0.7326]}, "method": {"name": "DD-RSH-CAM supercell at one k-point, with the atoms held where r²SCAN left them after a search in PBEsol, and corrected for its size", "program": "VASP 6.6.1, with our DFT code for the band gap and the permittivities, and pydefect 0.10.1 for the correction", "known_error": "Seven anion vacancies' levels were 0.2 eV from measured ones on average."}, "notes": ["Only the nearest neighbours are listed, so longer bonds may be left out.", "In our tests on nine oxides of Zn, Cd or main-group metals, DD-RSH-CAM's gap was always wider than the measured one, by 0.7 eV on average. So this gap may be too wide, and levels may lie nearer one edge or both than is given.", "The remaining notes are on the crystal's structure and ground state.", "The gap in r²SCAN is typically 20 to 30% too narrow, by our tests."], "caution": "Some of these results are doubtful; see the notes after them.", "values": {"host_band_gap_eV": 8.12, "stable_charges": [2, 0], "further_charges_may_be_stable": true, "transition_levels": [{"charges": "+2/0", "above_valence_band_eV": 4.19, "below_conduction_band_eV": 3.93}]}, "structure": {"cell": {"a": 5.641, "b": 7.262, "c": 8.03, "alpha": 73.91, "beta": 89.86, "gamma": 78.86}, "sites": [["Al", "2i", 0.0446, 0.3177, 0.2971], ["Al", "2i", 0.1409, 0.9025, 0.3898], ["Al", "2i", 0.3392, 0.1078, 0.0885], ["Al", "2i", 0.4484, 0.7083, 0.6974], ["Ge", "2i", 0.2059, 0.7015, 0.066], ["Ge", "2i", 0.309, 0.2944, 0.6679], ["O", "2i", 0.048, 0.2918, 0.0597], ["O", "2i", 0.0583, 0.2833, 0.5475], ["O", "2i", 0.1367, 0.8826, 0.631], ["O", "2i", 0.1639, 0.8989, 0.159], ["O", "2i", 0.2519, 0.5117, 0.7326], ["O", "2i", 0.258, 0.4882, 0.2438], ["O", "2i", 0.3215, 0.1185, 0.3183], ["O", "2i", 0.3732, 0.1029, 0.8625], ["O", "2i", 0.4425, 0.7256, 0.4607], ["O", "2i", 0.4465, 0.7171, 0.9284]], "relaxed_in": "r²SCAN", "starting_structure": "a guess, made by putting other elements into another crystal's structure, and relaxing or resizing it with learned potentials"}, "ground_state": {"method": "r²SCAN", "program": "our DFT code", "energy_above_hull_meV_per_atom": 0, "magnetic_order": "none"}, "notes_on_the_results": {"notes": ["Charges from +2 to 0 were calculated, in a supercell of 96 atoms whose images lie 9.8 Å apart. There, at one mean-value k-point, away from Γ, VASP relaxed nine defect structures with PBEsol, and then, with r²SCAN, the best at each charge that the defect held. A relaxation stops, often at its first step in the second functional, once it is predicted to gain under 4 meV more in the first or 8 meV in the second, and that gain is counted. One that runs out of steps may have up to 50 meV left. The size correction (after Kumagai and Oba) uses a static permittivity of 8.0 to 9.1 by axis. Of three sites it is on the one that is lowest at a charge of +2, by 0.31 and 0.37 eV in PBEsol. Its other charges were started only there, and on another site its levels may differ. Of the ten sites that O has, only three were calculated.", "VASP then ran DD-RSH-CAM on three of the defect's structures and on the perfect cell, with the atoms held. Those are the states that were stable in r²SCAN or might become so, and the hybrid hasn't tested any other charge. The valence-band top is the perfect cell's highest level, moved by r²SCAN's step from its k-point to the true top, and the gap of 8.1 eV is DD-RSH-CAM's by our DFT code. DD-RSH-CAM's share of exact exchange falls from 100% at short range to 32% at long range, which is the inverse of the crystal's electronic permittivity, and is half way between at 0.3 Å.", "As the Fermi level rises through the gap, the defect's charge goes from +2 to 0. (+2/0) lies 4.19 eV above the valence-band top and 3.93 eV below the conduction-band bottom. It takes more than one electron at once (negative U), and there the charge +1 lies 0.51 eV higher. No negative state was found to be stable in the gap.", "Counting from the valence-band top, the study from r²SCAN's energies, in HSE06's gap of 6.0 eV, has (+2/0) at 2.60 eV. That puts (+2/0) 3.44 eV below HSE06's conduction-band bottom.", "At a charge of +2, one Ge atom nearby moves 1.3 Å away from the site, and then has 5 O at 1.77 to 2.13 Å. At a charge of 0, its nearest Ge (at first 1.77 Å away) moves about 0.3 Å inwards, and its 2 nearest Al (at first 1.85 to 1.93 Å away) move about 0.1 Å outwards.", "At a charge of +2, DD-RSH-CAM leaves a force of 0.8 eV/Å, net of any in the perfect cell, on an atom, so that state might gain up to some tenths of an eV by relaxing.", "No run was made at a negative charge, since the search stops where PBEsol shows no level of the defect's own for more electrons, so such a state isn't ruled out."]}, "run_times": {"this_property": ["Our DFT code, r²SCAN DFPT permittivity and Born charges with their ground state (32 atoms, 36 k-points, further k-points of its own for the field's response): 37 s on 16 vCPUs (AMD EPYC).", "Our DFT code, RPA@r²SCAN dielectric matrix at one q-point with its ground state (32 atoms, 2 k-points, 1,292 empty bands, 150 eV screening cutoff): 30 s on 16 vCPUs (Intel Xeon).", "Our DFT code, DD-RSH-CAM single point (32 atoms, 18 k-points): 1.8 min on 16 vCPUs (Intel Xeon).", "Our DFT code, DD-RSH-CAM's screened stand-in single point with band energies (32 atoms, 18 k-points, bands at 1 k-point): 3.3 min on 16 vCPUs (Intel Xeon).", "Our DFT code, r²SCAN single point (32 atoms, 36 k-points): 13 s on 16 vCPUs (Intel Xeon).", "Our DFT code, HSE06 single point with band energies (32 atoms, 18 k-points, bands at 1 k-point): 76 s on 16 vCPUs (Intel Xeon).", "Our DFT code, r²SCAN single point with band energies (32 atoms, 60 k-points, bands at 4 k-points): 10 s on 16 vCPUs (Intel Xeon).", "Our DFT code, r²SCAN DFPT Γ-point phonons, permittivity and Born charges with their ground state (32 atoms, 36 k-points, further k-points of its own for the field's response): 1.8 min on 16 vCPUs (AMD EPYC).", "pydefect, finite-size charge corrections, 10 runs: 2 to 3 s each on 4 vCPUs, summing to 22 s.", "Its runs, timed or not, include those on the perfect crystal, and the semilocal search for the defect's structures."]}}